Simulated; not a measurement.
{"series": "Wet etching of SiF–O at a corner of the cube Si₈O₁₂, whose other corners bear H, with 3 further water molecules", "what_changes": "the etchant", "about": "These values are gathered from the members' own records, and the series may have further members that aren't given here. A pair of members is compared in the methods that have both. The methods disagree on it if two put it in opposite orders, each by more than any stated margin, and it's otherwise too close to tell if one is within that margin. Signs are counted likewise. A percentage is null where the mean size is within the margin. Agreement between methods doesn't show that they're right.", "quantities": [{"quantity": "the free-energy barrier at 25 °C, in kJ/mol, as the largest rise from the separate reactants, their complex or an intermediate", "methods_and_checks": ["Each cluster is a free molecule, whose name gives the bond that breaks after a dash, or as atoms 1 and 2 of its SMILES, and one step's rate isn't a film's etch rate. The functionals' values are def2-TZVPD single points by PySCF 2.15.1, in SMD water unless another continuum is named, on B3LYP-D4's structures, which a learned potential proposed, and with B3LYP-D4's vibrations. Any CCSD(T) is Psi4 1.11's DLPNO, with MP2's correction to the basis limit and ωB97M-V's solvation. The separate reactants are the cluster alone, and the etchant with its waters, each at 1 mol/L but for water, which is pure. Every method's barrier is along the path whose top is the lowest found by ωB97M-V, though it may start from a minimum beside that path, and every method's highest free energy is on that same path, which needn't be the lowest by the other methods. These calculations missed their check against measurements. ωB97M-V's barriers are 13 kJ/mol (17%) off on average for molecules in water, and order 49 of 53 clearly different pairs rightly, but its differences are about as far off as the measured ones are large. Against films' etch rates it's 27 kJ/mol (30%) off for Si, Ge and their compounds, and 44 (54%) too low for metals' oxides. It orders only 24 of 35 clear pairs of films rightly, and wrongly makes nitride faster than silica in dilute HF, and Ge slower than Si in H₂O₂.", {"for": ["OH⁻", "H₃O⁺ (hydrolysis)", "water, helped by H₃PO₄"], "about": "Water's own path also runs in such a bath, so a barrier above water's doesn't mean that this etchant slows the step."}, {"for": ["H₃O⁺ (hydrolysis)"], "about": "H₃O⁺ has to stay beside the bond, and one of its own few waters attacks, so its barrier is probably higher than in a bath. "}, {"for": ["HF with H₃O⁺"], "about": "The etchant's parts start together, and the cost of bringing them together from a dilute bath is left out."}], "members": [{"member": "water", "note": "Associative.", "ωB97M-V": 65.2, "PBE0-D3(BJ)": 67.5, "r²SCAN-D4": 58.6, "LC-ωPBE-D3(BJ)": 63.2, "ωB97M-V in C-PCM": 70.4}, {"member": "OH⁻", "note": "Associative.", "ωB97M-V": 54.2, "PBE0-D3(BJ)": 59.2, "r²SCAN-D4": 49.4, "LC-ωPBE-D3(BJ)": 60.8, "ωB97M-V in C-PCM": 55.4}, {"member": "H₃O⁺ (hydrolysis)", "note": "Associative.", "PBE0-D3(BJ)": 106.6, "r²SCAN-D4": 102.3, "LC-ωPBE-D3(BJ)": 106.1, "ωB97M-V in C-PCM": 110.2}, {"member": "HF", "note": "Associative.", "ωB97M-V": 64.3, "PBE0-D3(BJ)": 67.5, "r²SCAN-D4": 58.0, "LC-ωPBE-D3(BJ)": 65.7, "ωB97M-V in C-PCM": 77.7}, {"member": "F⁻", "note": "Associative.", "PBE0-D3(BJ)": 71.4, "r²SCAN-D4": 58.3, "LC-ωPBE-D3(BJ)": 78.7, "ωB97M-V in C-PCM": 64.0}, {"member": "HF₂⁻", "note": "Associative.", "ωB97M-V": 51.6, "PBE0-D3(BJ)": 65.1, "r²SCAN-D4": 48.7, "LC-ωPBE-D3(BJ)": 62.3, "ωB97M-V in C-PCM": 53.6}, {"member": "HF with H₃O⁺", "note": "Associative. Its zero leaves out the coming together of HF and H₃O⁺ from a dilute bath, whose free energy is +21 kJ/mol by ωB97M-V at 1 mol/L, from three waters round each.", "ωB97M-V": 75.7, "PBE0-D3(BJ)": 81.7, "r²SCAN-D4": 75.3, "LC-ωPBE-D3(BJ)": 77.7, "ωB97M-V in C-PCM": 89.0}, {"member": "H₃PO₄", "note": "Associative.", "ωB97M-V": 75.5, "PBE0-D3(BJ)": 67.1, "r²SCAN-D4": 60.3, "LC-ωPBE-D3(BJ)": 68.7, "ωB97M-V in C-PCM": 79.9}, {"member": "water, helped by H₃PO₄", "note": "Associative.", "ωB97M-V": 76.7, "PBE0-D3(BJ)": 71.5, "r²SCAN-D4": 63.9, "LC-ωPBE-D3(BJ)": 67.9, "ωB97M-V in C-PCM": 86.3}]}, {"quantity": "the path's highest free energy above the separate reactants at 25 °C, in kJ/mol", "methods_and_checks": ["Each cluster is a free molecule, whose name gives the bond that breaks after a dash, or as atoms 1 and 2 of its SMILES, and one step's rate isn't a film's etch rate. The functionals' values are def2-TZVPD single points by PySCF 2.15.1, in SMD water unless another continuum is named, on B3LYP-D4's structures, which a learned potential proposed, and with B3LYP-D4's vibrations. Any CCSD(T) is Psi4 1.11's DLPNO, with MP2's correction to the basis limit and ωB97M-V's solvation. The separate reactants are the cluster alone, and the etchant with its waters, each at 1 mol/L but for water, which is pure. Every method's barrier is along the path whose top is the lowest found by ωB97M-V, though it may start from a minimum beside that path, and every method's highest free energy is on that same path, which needn't be the lowest by the other methods. These calculations missed their check against measurements. ωB97M-V's barriers are 13 kJ/mol (17%) off on average for molecules in water, and order 49 of 53 clearly different pairs rightly, but its differences are about as far off as the measured ones are large. Against films' etch rates it's 27 kJ/mol (30%) off for Si, Ge and their compounds, and 44 (54%) too low for metals' oxides. It orders only 24 of 35 clear pairs of films rightly, and wrongly makes nitride faster than silica in dilute HF, and Ge slower than Si in H₂O₂.", {"for": ["OH⁻", "H₃O⁺ (hydrolysis)", "water, helped by H₃PO₄"], "about": "Water's own path also runs in such a bath, so a barrier above water's doesn't mean that this etchant slows the step."}, {"for": ["H₃O⁺ (hydrolysis)"], "about": "H₃O⁺ has to stay beside the bond, and one of its own few waters attacks, so its barrier is probably higher than in a bath. "}, {"for": ["HF with H₃O⁺"], "about": "The etchant's parts start together, and the cost of bringing them together from a dilute bath is left out."}], "members": [{"member": "water", "ωB97M-V": 65.2, "PBE0-D3(BJ)": 67.5, "r²SCAN-D4": 58.6, "LC-ωPBE-D3(BJ)": 63.2, "ωB97M-V in C-PCM": 70.4}, {"member": "OH⁻", "ωB97M-V": 54.2, "PBE0-D3(BJ)": 59.2, "r²SCAN-D4": 49.4, "LC-ωPBE-D3(BJ)": 60.8, "ωB97M-V in C-PCM": 55.4}, {"member": "H₃O⁺ (hydrolysis)", "PBE0-D3(BJ)": 106.6, "r²SCAN-D4": 102.3, "LC-ωPBE-D3(BJ)": 106.1, "ωB97M-V in C-PCM": 110.2}, {"member": "HF", "ωB97M-V": 64.3, "PBE0-D3(BJ)": 67.5, "r²SCAN-D4": 58.0, "LC-ωPBE-D3(BJ)": 65.7, "ωB97M-V in C-PCM": 77.7}, {"member": "F⁻", "PBE0-D3(BJ)": 71.4, "r²SCAN-D4": 58.3, "LC-ωPBE-D3(BJ)": 78.7, "ωB97M-V in C-PCM": 64.0}, {"member": "HF₂⁻", "ωB97M-V": 51.6, "PBE0-D3(BJ)": 65.1, "r²SCAN-D4": 48.7, "LC-ωPBE-D3(BJ)": 62.3, "ωB97M-V in C-PCM": 53.6}, {"member": "HF with H₃O⁺", "ωB97M-V": 75.7, "PBE0-D3(BJ)": 81.7, "r²SCAN-D4": 75.3, "LC-ωPBE-D3(BJ)": 77.7, "ωB97M-V in C-PCM": 89.0}, {"member": "H₃PO₄", "ωB97M-V": 75.5, "PBE0-D3(BJ)": 67.1, "r²SCAN-D4": 60.3, "LC-ωPBE-D3(BJ)": 68.7, "ωB97M-V in C-PCM": 79.9}, {"member": "water, helped by H₃PO₄", "ωB97M-V": 76.7, "PBE0-D3(BJ)": 71.5, "r²SCAN-D4": 63.9, "LC-ωPBE-D3(BJ)": 67.9, "ωB97M-V in C-PCM": 86.3}]}, {"quantity": "the free energy of the whole reaction with the neutral reagent, between separate molecules with no explicit water at 25 °C, in kJ/mol", "methods_and_checks": ["Each cluster is a free molecule, whose name gives the bond that breaks after a dash, or as atoms 1 and 2 of its SMILES, and one step's rate isn't a film's etch rate. The functionals' values are def2-TZVPD single points by PySCF 2.15.1, in SMD water unless another continuum is named, on B3LYP-D4's structures, which a learned potential proposed, and with B3LYP-D4's vibrations. Any CCSD(T) is Psi4 1.11's DLPNO, with MP2's correction to the basis limit and ωB97M-V's solvation. The separate reactants are the cluster alone, and the etchant with its waters, each at 1 mol/L but for water, which is pure.", "Against eight measured equilibria, ωB97M-V's net reactions are 28 kJ/mol (109%) too favourable for the four in which HF replaces a borate's OH, and 6 (47%) off on average for the rest.", {"for": ["HF"], "about": "Against the NBS tables (Wagman et al., J. Phys. Chem. Ref. Data 11, Suppl. 2, 1982), ωB97M-V in SMD hydrates a lone HF 14 kJ/mol (43%) too weakly, and a water 4 kJ/mol (16%) too strongly, which by itself makes the side with HF too high."}], "members": [{"member": "water", "ωB97M-V": 19.6, "PBE0-D3(BJ)": 16.9, "r²SCAN-D4": 14.4, "LC-ωPBE-D3(BJ)": 21.7, "ωB97M-V in C-PCM": 18.5}, {"member": "HF", "ωB97M-V": 0.3, "PBE0-D3(BJ)": 0.3, "r²SCAN-D4": -5.8, "LC-ωPBE-D3(BJ)": 4.7, "ωB97M-V in C-PCM": 3.7}, {"member": "H₃PO₄", "ωB97M-V": 30.1, "PBE0-D3(BJ)": 23.3, "r²SCAN-D4": 24.6, "LC-ωPBE-D3(BJ)": 27.1, "ωB97M-V in C-PCM": 32.0}], "agreement": {"margin": 4.0, "all methods": {"on_each_member's_sign": {"agree": 2, "disagree": 1}, "on_each_pair's_order": {"agree": 3, "disagree": 0}}, "PBE0-D3(BJ) against ωB97M-V": {"on_each_member's_sign": {"agree": 2, "disagree": 0, "too_close_to_tell": 1}, "on_each_pair's_order": {"agree": 3, "disagree": 0}, "mean_difference": -3.17, "mean_absolute_difference_as_percent_of_the_mean_size": 19.0, "mean_absolute_difference_in_changes_between_members_as_percent_of_their_mean_size": 22.8}, "r²SCAN-D4 against ωB97M-V": {"on_each_member's_sign": {"agree": 2, "disagree": 0, "too_close_to_tell": 1}, "on_each_pair's_order": {"agree": 3, "disagree": 0}, "mean_difference": -5.6, "mean_absolute_difference_as_percent_of_the_mean_size": 33.6, "mean_absolute_difference_in_changes_between_members_as_percent_of_their_mean_size": 3.0}, "LC-ωPBE-D3(BJ) against ωB97M-V": {"on_each_member's_sign": {"agree": 2, "disagree": 0, "too_close_to_tell": 1}, "on_each_pair's_order": {"agree": 3, "disagree": 0}, "mean_difference": 1.17, "mean_absolute_difference_as_percent_of_the_mean_size": 19.0, "mean_absolute_difference_in_changes_between_members_as_percent_of_their_mean_size": 24.8}, "ωB97M-V in C-PCM against ωB97M-V": {"on_each_member's_sign": {"agree": 2, "disagree": 0, "too_close_to_tell": 1}, "on_each_pair's_order": {"agree": 3, "disagree": 0}, "mean_difference": 1.4, "mean_absolute_difference_as_percent_of_the_mean_size": 12.8, "mean_absolute_difference_in_changes_between_members_as_percent_of_their_mean_size": 15.1}}}]}